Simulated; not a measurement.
{"formula": "Mo3Al", "space_group": "Pm-3n", "property": "barrier to an atom's migration", "of": {"atom": "Mo", "mechanism": "vacancy", "path": "the easiest that leads in all three directions"}, "method": {"name": "r²SCAN in a supercell, on paths from nudged elastic bands in the learned potential PET-MAD", "program": "The DFT code, with UPET 0.3.1 and ASE 3.30 for the paths"}, "notes": ["The barrier is the least energy, above the lowest form of one isolated vacancy, at which the hops that were found join into one network in three directions. The energy to make the vacancy, its binding to other defects, and zero-point motion are left out.", "The supercell has 64 atoms and repeats every 9.9 Å, with the crystal's lattice held. The vacancy is neutral, since the crystal is a metal.", "The potential's own values and the size corrections come from structures that the learned potential PET-MAD relaxed and DFT didn't. The potential was trained on r²SCAN.", "Only hops between Mo's own sites were tried, though in an alloy a path through another element's may be lower.", "Each energy has its own size correction, for the strain between the defect and its periodic copies, which the potential finds in a cell of 256 atoms.", "The search follows a limited number of forms and hops, and can miss a lower path.", "Fixed settings of the search for hops, unless a run says otherwise: BFGS relaxes the defect's forms to 0.015 eV/Å or for 150 steps, whichever comes first. A band starts with 5 to 9 images between its ends, and has springs of 1 eV/Å² and the improved tangent. FIRE moves it to 0.3 eV/Å or for 25 steps, and then, with its top image climbing and looser limits for the others, to 0.04 eV/Å or for 80 steps. A band that passes a resting place is split there. A top image that hasn't settled is then moved on its own, by BFGS. A hop is given up if its ends relax to other places, if over 0.12 eV/Å is left on its top image, or if an atom jumps over 2.2 Å between images. In a larger cell BFGS relaxes each form and saddle to 0.01 eV/Å or for 110 steps, with a saddle kept from moving along its band. Any band still running 120 minutes into the search is stopped, and so is any relaxation at 180 minutes.", "Fixed settings of DFT's correction of a hop: it takes up to 10 quasi-Newton steps, which start from the potential's force constants and move no atom over 0.2 Å. They end once the next is predicted to change the energy by under 0.02 eV, or 0.06 after the last that is allowed, and that change is added. A saddle whose first forces reach 0.15 eV/Å (rms) is also tested by a step off it, if any step is left."], "caution": "Some of these results are doubtful; see the notes after them.", "values": {"barrier_in_all_three_directions_eV": 3.44, "hops_calculated_in_DFT": [{"between": "two Mo sites", "length_Å": 3.03, "direction": "along ⟨211⟩", "saddle_above_the_lowest_form_eV": 3.44}], "neighbours_of_the_moving_atom": {"at_the_limiting_saddle": "3 Mo at 2.44 to 2.64 Å and 2 Al at 2.51 Å", "nearest_other_atom_there": "Mo at 3.21 Å", "nearest_Mo_there_had_they_not_moved": "2.39 to 2.52 Å", "nearest_Mo_when_it_is_on_its_lattice_site": "2 at 2.47 Å"}, "size_correction_in_the_barrier_eV": 0.12, "by_the_learned_potential_alone": {"barrier_in_all_three_directions_eV": 3.1, "energies_along_the_limiting_hop_without_size_correction_eV": [0.0, 0.82, 2.64, 2.99, 2.27, 0.74, 0.0], "limiting_hop_bows_by_Å": 0.0}}, "structure": {"cell": {"a": 4.946}, "sites": [["Mo", "6c", 0.25, 0, 0.5], ["Al", "2a", 0, 0, 0]], "relaxed_in": "r²SCAN", "starting_structure": "a calculated one from the Materials Project"}, "ground_state": {"method": "r²SCAN", "program": "dft", "energy_above_hull_meV_per_atom": 0, "magnetic_order": "none"}, "notes_on_the_results": {"notes": ["On the potential's vacancy and saddle, r²SCAN found forces of 0.12 eV/Å (rms). Relaxing them in r²SCAN moved atoms by up to 0.06 Å. That took 1 step for the vacancy and 1 step for the saddle.", "The easiest path, which crosses the crystal along ⟨100⟩, or along a like direction in a separate row, takes 1.55 eV, by a calculation that rests partly on structures which only the potential relaxed.", "The potential's own barrier is rough, as any over 3 eV is, since a potential learns few cells that are so squeezed.", "In the supercell the potential has 1.20 eV for the saddle that limits its own easiest path, and on the same structures, with no atom moved, a second potential, PET-OMat, has 1.28 eV."]}, "run_times": {"this_property": ["The learned potential PET-MAD, relaxations and nudged elastic bands for a vacancy's hops (63 atoms, at least 2 paths, minima and saddles relaxed again with 255 atoms): 78 s on 16 vCPUs (Intel Xeon).", "The learned potential PET-MAD, finite-difference Hessian to precondition DFT's steps, 2 runs (63 atoms): 37 to 40 s each on 4 vCPUs (Intel Xeon).", "r²SCAN single point, 4 runs (63 atoms, 54 k-points): 52 to 82 s each on 16 vCPUs (AMD EPYC), summing to 4.5 min.", "Together these used 97 vCPU-minutes."]}}